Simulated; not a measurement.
{"formula": "Ag4Au4Te", "space_group": "I4/mmm", "property": "electric field gradients and quadrupole couplings", "method": {"name": "r²SCAN", "program": "dft", "known_error": "These runs use's own PAW data, which differ from the ground state's."}, "notes": ["The gradients are for atoms at rest. Vzz is the tensor's principal value of largest size. A coupling is the size of eQVzz/h, for the isotope's tabulated quadrupole moment Q (Stone, IAEA, INDC(NDS)-0833, 2021).", "Spin–orbit coupling is left out, which can move the gradients at and beside Au and Te. In our tests it moved some heavy elements' by next to nothing, and Bi's in Bi₂Se₃ by over half."], "caution": "Some of these results are doubtful; see the notes after them.", "values": {"sites": {"Ag": {"Vzz_1e21_V_per_m2": 1.62, "asymmetry": 0.25}, "Au": {"Vzz_1e21_V_per_m2": 1.91, "asymmetry": 0.58, "Vzz_axis": "at right angles to c (along its bonds to Au and Te)", "isotope": "197Au", "quadrupole_coupling_size_MHz": 25.3, "highest_NQR_line_MHz": 13.3}, "Te": {"Vzz_1e21_V_per_m2": -33.0, "asymmetry": 0.0}}}, "structure": {"cell": {"a": 8.923, "c": 4.192}, "sites": [["Ag", "8h", 0.3264, 0.3264, 0], ["Au", "8i", 0.3375, 0, 0], ["Te", "2a", 0, 0, 0]], "relaxed_in": "r²SCAN", "starting_structure": "a calculated one from the Alexandria database"}, "ground_state": {"method": "r²SCAN", "program": "dft", "energy_above_hull_meV_per_atom": 92, "magnetic_order": "none"}, "notes_on_the_results": {"notes": ["At Au, a coarser mesh of k-points changes the gradient by 11%.", "By Löwdin's projections in the DFT code, Au's d orbitals hold 9.79 electrons, and dxy + dx²−y² − (dxz + dyz)/2 − dz² is +0.02, with z along the axis of Vzz. These counts move charge from anions to cations, so they compare only between sites with like neighbours, and to about 0.03 electron. A positive imbalance makes Vzz more positive, but uneven p orbitals, which aren't counted, often outweigh it.", "The gradient at Au is less sure than the known error says. Those of linear gold(I) were 11 to 38% too small, and those of square-planar gold(III) up to 1.9 mm/s off, most of all where the measured one is near zero.", "At Ag and Te, a coarser mesh of k-points may change the gradient by up to a quarter, or by 0.04 × 10²¹ V/m² where it is small."]}, "run_times": {"this_property": ["r²SCAN single point with electric field gradients (9 atoms, 2,187 k-points): 2.8 min on 4 vCPUs (Intel Xeon).", "r²SCAN single point with electric field gradients on a coarser k-mesh as a check (9 atoms, 1,029 k-points): 38 s on 4 vCPUs (Intel Xeon).", "r²SCAN single point (9 atoms, 648 k-points): 20 s on 4 vCPUs (AMD EPYC).", "Together these used 15 vCPU-minutes."]}}